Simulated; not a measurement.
{"formula": "BaEu(CN2)Br2", "space_group": "Cm", "property": "relaxed structure and formation energy", "method": {"name": "r²SCAN", "program": "dft", "known_error": "On compounds other than oxides and halides in our tests, it missed measured formation enthalpies by 0.06 eV per atom and volumes by 1.6% on average. Its competing phases and elements may have used any of our builds. Put on one zero, their energies agreed within 0.13 meV per atom in nine of ten, but about one magnetic run in fifty ended in another state."}, "notes": ["A learned potential took the relaxation's first steps, and DFT finished it. No distortion of lower symmetry was looked for, except any that an order of spins or orbitals brings, so the crystal may be unstable against one.", "The hull is built from a list of measured and predicted phases of these elements, in the same method. Most of those were relaxed by a learned potential and then loosely by DFT, which in a few left the potential's cell as it was.", "A label such as N1 counts that element's sites, in the structure's order.", "Our list of phases has no other structure of this formula, so none was compared.", "r²SCAN can make the volume of a compound of divalent Eu 5% too small.", "r²SCAN can choose the wrong magnetic order, or give one to a crystal that really has none."], "caution": "Some of these results are doubtful; see the notes after them.", "values": {"formation_energy_eV_per_atom": -1.601, "energy_above_hull_meV_per_atom": 25, "cohesive_energy_eV_per_atom": 5.04, "band_gap_eV": 1.19, "gap_is_direct": false, "least_direct_gap_eV": 1.26, "density_g_per_cm3": 4.72, "volume_Å3_per_atom": 24.6, "magnetic_order": "ferromagnetic", "kind_of_order_is_decided_in_this_method": false, "net_moment_μB_per_formula_unit": 7.0, "dimensions_of_bonding": 3, "is_polar": true, "nearest_neighbours_Å": {"C–N": 1.23, "Eu–N": 2.62, "Ba–N": 2.76, "Eu–Br": 3.16}, "neighbours": {"Ba": "3 N (2 at 2.76 and 1 at 2.83 Å) and 4 Br (1 at 3.22, 2 at 3.25 and 1 at 3.42 Å)", "Eu": "3 N (1 at 2.62 and 2 at 2.67 Å) and 4 Br (3 at 3.16 and 1 at 3.19 Å)", "C": "2 N at 1.23 Å (180° apart)", "N1": "1 C at 1.23 Å, 1 Eu at 2.62 Å and 2 Ba at 2.76 Å", "N2": "1 C at 1.23 Å, 2 Eu at 2.67 Å and 1 Ba at 2.83 Å", "Br1": "3 Eu at 3.16 Å and 1 Ba at 3.42 Å", "Br2": "1 Eu at 3.19 Å and 3 Ba (1 at 3.22 and 2 at 3.25 Å)"}, "shortest_distances_of_other_pairs_Å": {"Eu–C": 3.38, "Ba–C": 3.46}, "lowest_mixture_of_other_formulas": [{"formula": "EuCN2", "space_group": "R-3m", "share_of_atoms": 0.571, "formation_energy_eV_per_atom": -0.935, "structure_is_by_analogy": true}, {"formula": "BaBr2", "space_group": "Pnma", "share_of_atoms": 0.429, "formation_energy_eV_per_atom": -2.547, "structure_is_from": "the Materials Project"}], "energy_above_that_mixture_meV_per_atom": 25}, "structure": {"cell": {"a": 10.104, "b": 4.474, "c": 7.672, "beta": 96.88}, "sites": [["Ba", "2a", 0, 0, 0], ["Eu", "2a", 0.3577, 0, 0.5704], ["C", "2a", 0.6746, 0, 0.7699], ["N", "2a", 0.5616, 0, 0.8151], ["N", "2a", 0.7875, 0, 0.7244], ["Br", "2a", 0.0479, 0, 0.4494], ["Br", "2a", 0.3107, 0, 0.1521]], "relaxed_in": "r²SCAN", "before_relaxation": {"source": "a calculated one from the Open Quantum Materials Database", "space_group": "Cm", "cell": {"a": 10.096, "b": 4.406, "c": 7.631, "beta": 97.03}, "sites": [["Ba", "2a", 0, 0, 0], ["Eu", "2a", 0.3608, 0, 0.5675], ["C", "2a", 0.676, 0, 0.7608], ["N", "2a", 0.5623, 0, 0.807], ["N", "2a", 0.7897, 0, 0.7145], ["Br", "2a", 0.049, 0, 0.445], ["Br", "2a", 0.3092, 0, 0.152]]}}, "notes_on_the_results": {"notes": ["Through its 3 N and 4 Br, Ba shares edges with 2 Ba and 5 Eu, and corners with 4 Ba. Through its 3 N and 4 Br, Eu shares edges with 5 Ba and 2 Eu, and corners with 4 Eu. That count leaves out C.", "The formation energy is relative to bcc Ba, distorted bcc Eu (antiferromagnetic in r²SCAN), graphite, N₂ molecules and solid Br₂.", "The magnetic order is undecided, since the lowest states are too close to rank with confidence.", "The gap depends on the order: in r²SCAN and on the same k-points, another state, with opposed spins and no net moment, has a gap that is 0.09 eV wider.", "The band gap is indirect, from the zone-boundary point k = (1, 0, 0) to Γ. Both edges of the gap belong to the majority spin. The least direct gap within one spin lies at Γ. r²SCAN puts europium's filled 4f states too high, so the real gap may be much wider than r²SCAN's. Here k is in the reciprocal axes of the conventional cell."]}, "run_times": {"relaxation_and_ground_state": ["The learned potential PET-OMat, first guess at the structure, which DFT may not use (7 atoms): 11 s on 4 vCPUs (AMD EPYC).", "r²SCAN single point, 11 runs (spin-polarised): from 12 s (7 atoms, 72 k-points, light settings) to 73 s (7 atoms, 240 k-points) on 4 vCPUs (Intel Xeon), summing to 5.5 min.", "r²SCAN single point, 5 runs (spin-polarised): from 12 s (14 atoms, 32 k-points, light settings) to 58 s (28 atoms, 72 k-points) on 16 vCPUs (Intel Xeon), summing to 2.2 min.", "r²SCAN relaxation (7 atoms, 60 k-points, spin-polarised, 6 steps): 25 s on 16 vCPUs (Intel Xeon).", "r²SCAN single point with band energies, 2 runs (7 atoms, 288 k-points, spin-polarised): 23 s (bands at 10 k-points) and 47 s (bands at 109 k-points) on 16 vCPUs (Intel Xeon).", "Together these used 84 vCPU-minutes."]}}